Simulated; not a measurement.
{"formula": "La4InSbS9", "space_group": "P4_12_12", "property": "relaxed structure and ground state", "method": {"name": "revPBE", "program": "dft", "in_general": "The crystal is relaxed with density functional theory in a plane-wave PAW code, using revPBE, a GGA functional, with spin. DFT starts from a learned potential's guess (PET-MAD or PET-OMat) where that lies near the starting structure, and from the starting structure too where the guess goes far. A few collinear magnetic orders are tried wherever a moment survives, and the relaxation keeps the starting symmetry unless such an order lowers it. All this is at 0 K, for perfectly ordered crystals, without zero-point energy, spin–orbit coupling, a Hubbard U or long-range dispersion forces."}, "values": {"volume_Å3_per_atom": 26.39, "density_g_per_cm3": 4.53, "formation_energy_eV_per_atom": -1.565, "band_gap_eV": 2.32, "least_direct_gap_eV": 2.35, "magnetic_order": "none"}, "structure": {"cell": {"a": 10.517, "c": 28.637}, "sites": [["La", "8b", -0.0027, 0.2348, 0.1986], ["La", "8b", 0.0085, 0.3465, 0.0508], ["La", "8b", 0.0562, 0.7248, 0.9057], ["La", "8b", 0.0583, 0.2722, 0.9086], ["In", "8b", 0.0101, 0.7946, 0.046], ["Sb", "8b", 0.0124, 0.1306, 0.6932], ["S", "4a", 0.1776, 0.1776, 0], ["S", "4a", 0.8065, 0.8065, 0], ["S", "8b", 0.0056, 0.6018, 0.0973], ["S", "8b", -0.0067, 0.4978, 0.7155], ["S", "8b", 0.0026, 0.9799, 0.1028], ["S", "8b", 0.015, 0.1668, 0.7884], ["S", "8b", 0.023, 0.811, 0.7999], ["S", "8b", 0.1742, 0.7019, 0.6252], ["S", "8b", 0.1832, 0.2981, 0.1267], ["S", "8b", 0.1975, 0.8046, 0.5077]], "relaxed_in": "revPBE", "starting_structure": "a measured one from the Crystallography Open Database", "before_relaxation": {"space_group": "P4_12_12", "cell": {"a": 10.273, "c": 28.312}, "sites": [["La", "8b", 0.003, 0.2319, 0.1991], ["La", "8b", 0.0104, 0.3518, 0.0524], ["La", "8b", 0.0558, 0.729, 0.9082], ["La", "8b", 0.0597, 0.2759, 0.9116], ["In", "8b", 0.0129, 0.7966, 0.0472], ["Sb", "8b", 0.0072, 0.1386, 0.6942], ["S", "4a", 0.1834, 0.1834, 0], ["S", "4a", 0.8107, 0.8107, 0], ["S", "8b", 0.002, 0.6059, 0.0987], ["S", "8b", 0.0032, 0.4964, 0.7182], ["S", "8b", 0.0053, 0.986, 0.1022], ["S", "8b", 0.0075, 0.1763, 0.7883], ["S", "8b", 0.017, 0.8143, 0.8001], ["S", "8b", 0.1757, 0.7026, 0.6264], ["S", "8b", 0.1895, 0.2988, 0.1275], ["S", "8b", 0.194, 0.7945, 0.5035]]}}, "measured": ["The calculation began from the structure of COD 4117406 (Zhao et al., Journal of the American Chemical Society, 2012, doi:10.1021/ja2109008)."], "notes_on_the_results": {"notes": ["Relaxed La₄InSbS₉: space group P4_12_12, 120 atoms in the primitive cell, 26.39 Å³ per atom, 4.53 g/cm³", "Neighbours: La1 has 8 S (6 at 2.85 to 2.97 and 2 at 3.60 to 3.72 Å) [1 more S at 3.84 Å]. La2 has 8 S (6 at 2.89 to 3.00 and 2 at 3.84 to 3.86 Å) [1 more S at 4.13 Å]. La3 has 8 S (7 at 2.90 to 3.18 and 1 at 3.86 Å). La4 has 7 S (6 at 2.87 to 3.07 and 1 at 3.64 Å) [1 more S at 3.99 Å]. In has 4 S at 2.48 to 2.54 Å [InS₄ tetrahedron, angles 104 to 114°]. Sb has 4 S at 2.47 to 2.84 Å [SbS₄, all to one side, with angles of 81 to 164°]. S1 has 4 La (2 at 2.90 and 2 at 3.07 Å). S2 has 2 In at 2.52 Å (111° apart) and 4 La (2 at 3.60 and 2 at 3.86 Å). S3 has 1 In at 2.50 Å and 3 La (1 at 2.96, 1 at 2.98 and 1 at 3.00 Å). S4 and S9 have 4 La at 2.85 to 3.03 Å. S5 has 1 In at 2.54 Å, 1 Sb at 2.84 Å and 2 La at 2.97 and 3.04 Å. S6 has 2 Sb at 2.49 and 2.75 Å and 3 La (1 at 2.94, 1 at 3.64 and 1 at 3.86 Å). S7 has 1 Sb at 2.47 Å and 3 La (1 at 2.95, 1 at 2.97 and 1 at 3.18 Å). S8 has 4 La (1 at 2.85, 2 at 2.90 and 1 at 2.92 Å). S10 has 1 In at 2.48 Å and 3 La (1 at 2.96, 1 at 2.99 and 1 at 3.72 Å). The shortest La–Sb distance is 3.85 Å and Sb–Sb 3.89 Å.", "Formation energy: −1.565 eV per atom, from double hcp La (space group P6_3/mmc), tetragonal In (space group I4/mmm), rhombohedral Sb (space group R-3m) and orthorhombic S₈ (space group Fddd).", "Magnetism: no moments survive from a start with parallel spins.", "Band gap (revPBE): 2.32 eV, indirect, from Γ to M. The least direct gap is 2.35 eV, at Γ."]}, "run_times": {"this_calculation": ["The learned potential PET-MAD, first guess at the structure, which DFT may not use (120 atoms): 14 s on 4 vCPUs (Intel Xeon).", "revPBE single point, 2 runs (120 atoms): 89 s (9 k-points, spin-polarised) and 1.9 min (16 k-points) on 16 vCPUs.", "revPBE relaxation (120 atoms, 9 k-points, 7 steps): 8.0 min on 16 vCPUs (Intel Xeon).", "revPBE single point with band energies, 2 runs (120 atoms, 9 k-points): 4.1 min (bands at 9 k-points) and 4.6 min (bands at 12 k-points) on 16 vCPUs (AMD EPYC).", "Together these used 5.4 vCPU-hours."]}}